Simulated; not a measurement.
{"formula": "VPd5As", "space_group": "P4/mmm", "property": "magnetic moments under pressure", "method": {"name": "r²SCAN, from cells of slightly less and more volume with the shape and atoms relaxed, at 0 K", "program": "dft", "known_error": "In our tests of r²SCAN on three strongly magnetic metals, the net moment's fall with pressure was within 12% of the measured one in two of them, but three times too small in YFe₂, and in 29 crystals whose d ln m/d ln V was 1 or more, another meta-GGA found no magnetic order in half, and typically differed by a factor of two in the rest."}, "notes": ["The remaining notes are on the crystal's structure and ground state.", "r²SCAN can give a metal moments that are too large, or that the real one lacks, and can choose the wrong order."], "values": {"log_moment_slope_with_log_volume": 0.57, "hydrostatic_bulk_modulus_GPa": 168}, "structure": {"cell": {"a": 3.947, "c": 6.966}, "sites": [["V", "1a", 0, 0, 0], ["Pd", "1c", 0.5, 0.5, 0], ["Pd", "4i", 0, 0.5, 0.2791], ["As", "1d", 0.5, 0.5, 0.5]], "relaxed_in": "r²SCAN", "starting_structure": "a calculated one from the Open Quantum Materials Database"}, "ground_state": {"method": "r²SCAN", "program": "dft", "energy_above_hull_meV_per_atom": 0, "magnetic_order": "ferromagnetic"}, "notes_on_the_results": {"notes": ["With 2% less and more volume (steps of 0.02 in ln V), and the shape and atoms relaxed, in the same magnetic order, the pressure changes by +3.53 and −3.17 GPa, which is a bulk modulus of 168 GPa. Each 1% of volume changes a by 0.33% and c by 0.35%.", "The integral of the spin density's size, which is 0.36 μB per atom, changes by −1.14% when squeezed and by +1.14% when stretched, so d ln m/d ln V is 0.57. The net moment changes by −0.014 and +0.014 μB per formula unit."]}, "run_times": {"this_property": ["r²SCAN relaxation in a fixed cell, 5 runs (7 atoms, 810 k-points, spin-polarised): from 15 s (1 step) to 22 s (3 steps) on 16 vCPUs (AMD EPYC), summing to 89 s."]}}